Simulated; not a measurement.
{"formula": "Ca10V6O25", "space_group": "P-6", "property": "Pockels effect", "method": {"name": "r²SCAN perturbation theory for χ⁽²⁾, the Raman tensors, the Born charges and the vibrations at Γ, in a clamped cell at 0 K and at low optical frequency", "program": "The DFT code, with our own scripts for combining those by Veithen, Gonze and Ghosez's formula", "known_error": "In our tests on ten bulk crystals with gaps over 1.5 eV in r²SCAN, a main entry was typically 16% from the measured one and 0.6 to 1.3 times it, but three or four times off against films of AlN and GaN, and other entries were rougher."}, "notes": ["r is in Voigt's notation, with x along a and z along c. Symmetry gives the entries that aren't listed, and all change sign in the inverted crystal.", "Each largest value is over all polarisations of the light and directions of the field. The field's sense, which isn't given, is the one that makes r positive, and its parts' signs follow that.", "A field E changes the refractive index n by −n³rE/2.", "The remaining notes are on the crystal's structure and ground state.", "In our tests on thirteen oxides of pentavalent V, the gap in r²SCAN was from 13% narrower than the measured one to 30% wider, and more often wider."], "caution": "The crystal's structure or ground state is in some doubt; see the notes after the results.", "values": {"largest_r_pm_per_V": 2.25, "largest_n3r_pm_per_V": 14.0, "largest_n3r_over_the_permittivity_along_the_field_pm_per_V": 1.22, "of_the_largest_r": {"light_polarised": "along a", "field": "at θ = 90° from z and φ = 31° from x", "electrons_part_pm_per_V": 0.54, "ions_part_pm_per_V": 1.72, "clamped_permittivity_along_the_field": 11.5, "vibrations_that_give_most": [{"frequency_cm-1": 84, "part_pm_per_V": 0.66, "kinetic_energy": "45% on Ca, 41% on O and 14% on V"}, {"frequency_cm-1": 163, "part_pm_per_V": 0.31, "kinetic_energy": "44% on Ca, 40% on O and 15% on V"}, {"frequency_cm-1": 116, "part_pm_per_V": 0.31, "kinetic_energy": "48% on Ca, 35% on O and 18% on V"}]}, "r_pm_per_V": {"r11": 1.93, "r22": -1.17}, "electrons_parts_pm_per_V": {"r11": 0.47, "r22": -0.26}, "ions_parts_pm_per_V": {"r11": 1.46, "r22": -0.91}, "refractive_indices_for_light_polarised": {"across c": 1.839, "along c": 1.824}}, "structure": {"cell": {"a": 9.943, "c": 6.86}, "sites": [["Ca", "2g", 0, 0, 0.2448], ["Ca", "2h", "1/3", "2/3", 0.2513], ["Ca", "3j", 0.459, 0.1013, 0], ["Ca", "3k", 0.3834, 0.3233, 0.5], ["V", "3j", 0.0863, 0.7201, 0], ["V", "3k", 0.0263, 0.3045, 0.5], ["O", "1e", "2/3", "1/3", 0], ["O", "3j", 0.0243, 0.8506, 0], ["O", "3j", 0.19, 0.4749, 0], ["O", "3k", 0.076, 0.8802, 0.5], ["O", "3k", 0.1581, 0.4982, 0.5], ["O", "6l", 0.0216, 0.6003, 0.1979], ["O", "6l", 0.3436, 0.097, 0.3069]], "relaxed_in": "r²SCAN", "starting_structure": "a calculated one from the Alexandria database"}, "ground_state": {"method": "r²SCAN", "program": "dft", "energy_above_hull_meV_per_atom": 0, "magnetic_order": "none"}, "notes_on_the_results": {"notes": ["The electrons' response keeps r²SCAN's own gap, which is about 2.7 eV on its k-mesh, though a mesh can miss the band edges. The cell is clamped, as above its acoustic resonances, so the part that a piezoelectric strain adds is left out.", "The product n³r is largest for about the same light and field as r.", "The ratio of n³r to the clamped permittivity along the field is largest for about the same light and field as r.", "The remaining notes are on the crystal's structure and ground state.", "Learned potentials relaxed some other structures of this formula and put them higher, and DFT didn't calculate them, so one may still be lower."]}, "run_times": {"this_property": ["r²SCAN DFPT Raman tensors and χ⁽²⁾ with their ground state (41 atoms, 36 k-points, further k-points of its own for the field's response): 2.4 min on 16 vCPUs (AMD EPYC).", "r²SCAN DFPT Γ-point phonons, permittivity and Born charges with their ground state (41 atoms, 36 k-points, further k-points of its own for the field's response): 3.8 min on 16 vCPUs (AMD EPYC).", "Together these used 1.7 vCPU-hours."]}}